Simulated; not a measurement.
{"formula": "Ti3Co4Ge2Si2", "space_group": "Immm", "property": "magnetic moments under pressure", "method": {"name": "r²SCAN, from cells of slightly less and more volume with the shape and atoms relaxed, at 0 K", "program": "dft", "known_error": "In our tests of r²SCAN on three strongly magnetic metals, the net moment's fall with pressure was within 12% of the measured one in two of them, but three times too small in YFe₂, and in 29 crystals whose d ln m/d ln V was 1 or more, another meta-GGA found no magnetic order in half, and typically differed by a factor of two in the rest."}, "notes": ["The remaining notes are on the crystal's structure and ground state.", "r²SCAN puts the magnetic metals Cr, Fe and Co too low in energy beside many of their compounds, so one that has been made can seem unstable, most of all where that element is among its competing phases.", "r²SCAN can give a metal moments that are too large, or that the real one lacks, and can choose the wrong order."], "caution": "The crystal's structure or ground state is in some doubt; see the notes after the results.", "structure": {"cell": {"a": 3.67, "b": 6.36, "c": 12.332}, "sites": [["Ti", "2a", 0, 0, 0], ["Ti", "4j", 0.5, 0, 0.3712], ["Co", "8l", 0, 0.3016, 0.3207], ["Ge", "4h", 0, 0.2008, 0.5], ["Si", "4i", 0, 0, 0.2175]], "relaxed_in": "r²SCAN", "starting_structure": "a guess, made by putting other elements into a known structure and scaling its cell"}, "values": {"log_moment_slope_with_log_volume": 4.68, "hydrostatic_bulk_modulus_GPa": 172}, "ground_state": {"method": "r²SCAN", "program": "dft", "energy_above_hull_meV_per_atom": 17, "magnetic_order": "antiferromagnetic", "kind_of_order_is_decided_in_this_method": false}, "notes_on_the_results": {"notes": ["With 2% less and more volume (steps of 0.02 in ln V), and the shape and atoms relaxed, in the same magnetic order, the pressure changes by +3.59 and −3.27 GPa, which is a bulk modulus of 172 GPa. Each 1% of volume changes a by 0.39%, b by 0.29% and c by 0.32%.", "The integral of the spin density's size, which is 0.35 μB per atom, changes by −9.52% when squeezed and by +9.21% when stretched, so d ln m/d ln V is 4.68.", "The remaining notes are on the crystal's structure and ground state.", "The magnetic order is undecided, since the lowest states are too close to rank with confidence."]}, "run_times": {"this_property": ["r²SCAN relaxation in a fixed cell, 7 runs (44 atoms, 225 k-points, spin-polarised): from 85 s (1 step) to 6.8 min (3 steps) on 16 vCPUs, summing to 34 min."]}}